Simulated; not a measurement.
{"property": "binding of a point defect to a dislocation", "host": "Si", "host_structure": "diamond-cubic", "dislocation": "30° Shockley partial", "burgers_vector": "1/6⟨112⟩, 2.22 Å long", "line": "⟨110⟩", "glide_plane": "{111}", "form": "glide set, with its core atoms paired along the line", "defect": "Cr in place of Si", "series": ["Substitutes for Si, and its vacancy, at the 30° Shockley partial in Si, by defect", "Cr in place of Si at the dislocations of Si, by dislocation", "Substitutional Cr at the 30° Shockley partial in diamond-cubic elements, by host"], "definition": "The defect's energy in the perfect crystal less that at its best place found at the core, each over the same cell without it, so that a positive value means attraction. The defect is defined by the atoms added and removed, and may take any shape. The main value has the Fermi level at the middle of each method's own gap, and on each side the charge that HSE06 makes stable there, among those found. The cores' own bands keep their filling.", "cell": "A periodic cell of 576 atoms, 15.4 Å long along the line, has two straight dislocations of opposite sign, joined by a ribbon of intrinsic stacking fault. Each lies 18 Å from the nearest other, and the cell was strained to cancel its mean stress, except along the line. One dislocation takes the defect.", "method": "Plane-wave PAW DFT in our DFT code, at 0 K, with no vibrations or spin–orbit coupling. Every run has a cutoff of 330 eV (the middle of its fade, and below the program's default for many elements) and Gaussian smearing of 0.01 eV. r²SCAN relaxed the structures, at its own lattice. The values in HSE06 and a dielectric-dependent r²SCAN hybrid (8.5% exact exchange, which is 1/ε∞ in r²SCAN) are single points on those. Each supercell's energy follows our DFT code's search for lower electronic states, magnetic ones included. The reference is a perfect supercell of 576 atoms with the same length along the line. Forces are under 0.02 eV/Å, at the k-point (¼, ¼, ¼). Charged cells have Kumagai and Oba's correction, with r²SCAN's static permittivity (a mean of 11.7), and the two cells are aligned by the potential at the atoms farthest from the cores. A charge counts only where our own test finds its carriers bound to the defect, and not spread through the cell or along a core. A carrier that only a hybrid's own relaxation would trap is missed.", "search": "At the core the learned potential PET-OMat made 79 relaxations, from unlike sites and from random leaps. At each charge of the main search another learned potential relaxed 59 starts. DFT relaxed 16 structures: the lowest of those and some sites picked for their strain or bonding, and at other charges its own lowest and some with a bond opened. The perfect crystal was searched likewise, with 10 in DFT.", "known_errors": "This kind of calculation missed its small check against measurements. In Si, r²SCAN binds neutral O 44% and neutral B 90% more strongly than measured, and neutral Au 53% more weakly, though measurements average over sites. A weaker check of sites, mostly against images of nitride alloys, passed with 9 of 10: in eight cases in GaN, AlN and diamond (four from one experiment) r²SCAN puts the solute on the observed side of the core, as its size alone would, and in GaN it picks the dislocation that gathers more Al, but not the one that gathers more Mg. Binding energies in other hosts, and the charge levels, are unchecked. In 15 repeats, a cell with 1.8 times the atoms changed r²SCAN's binding by 0.025 eV (3%) on average, and by up to 0.08 eV (20%) for a charged dopant in GaAs. In 5, a longer line changed it by 0.016 eV (1%) on average. In 29 random cases, two searches from different seeds, one twice as wide and neither with exchanges of atoms, gave main values within 0.05 eV in 25. For a vacancy and an interstitial in SiC they differed by 0.6 and 0.7 eV (19 and 66%). In 6 cases the energy at some charge differed by over 0.1 eV, so the other charges and the levels are less sure. On 67 bindings in 14 semiconductors, r²SCAN in VASP differed by 0.024 eV (2%) on average, and at most by 0.18 eV (43%), for Cu in InP. That leaves out five in which VASP ended in another spin state, and those in which it gave no value. In 58 tests of r²SCAN, PBEsol and RPBE on small cells, these settings gave forces within 0.5% of those at 600 eV with the default cores.", "charge": {"at_the_core": -1, "in_the_perfect_crystal": 0}, "binding_energy_eV": {"r²SCAN": 0.53, "HSE06": 0.62, "dielectric-dependent r²SCAN hybrid": 0.59}, "agreement": "All find attraction. They span 0.09 eV, or 16% of their mean size.", "by_charge": {"+2": {"r²SCAN at the core": "leaves holes in a band", "r²SCAN in the perfect crystal": "leaves holes in a band"}, "0": {"r²SCAN at the core": "6 Si at 2.38–2.80 Å, 2.0 μB", "r²SCAN in the perfect crystal": "4 Si at 2.41–2.42 Å, 2.0 μB", "binding_eV": {"r²SCAN": 0.49, "HSE06": 0.54}}, "−1": {"r²SCAN at the core": "5 Si at 2.38–2.73 Å, 3.0 μB", "r²SCAN in the perfect crystal": "4 Si at 2.39–2.42 Å, 3.0 μB", "binding_eV": {"r²SCAN": 0.92, "HSE06": 0.93}}, "−2": {"r²SCAN at the core": "leaves electrons in a band", "r²SCAN in the perfect crystal": "leaves electrons in a band"}}, "charge_levels": {"about": "Transitions between the charges that count, in eV above the perfect crystal's valence edge, so with no shallow, hydrogen-like ones. HSE06 has only the charges that r²SCAN makes stable in or near its gap, at the core or in the crystal. The core's are given only within the window in which the clean core stays neutral, as judged by the clean array's bands and by opening a bond to trap two carriers.", "r²SCAN": {"crystal's_gap": 0.77, "in_the_perfect_crystal": {"0/−1": 0.77}, "window": [0.14, 0.73], "at_the_core": {"0/−1": 0.34}, "binding_eV_with_the_Fermi_level_at_the_window's_ends": [0.49, 0.88]}, "HSE06": {"crystal's_gap": 1.15, "in_the_perfect_crystal": {"0/−1": 0.88}, "window": [0.16, 1.11], "at_the_core": {"0/−1": 0.5}, "binding_eV_with_the_Fermi_level_at_the_window's_ends": [0.54, 0.93]}}, "by_place": {"about": "r²SCAN's binding at each unlike place that it relaxed, with the charge 0 there and in the perfect crystal.", "columns": ["x from the core's middle (Å)", "y", "the clean site's volume (% over the crystal's)", "nearest atoms", "binding (eV)"], "rows": [[0.6, 0.7, 1.9, "6 Si at 2.38–2.80 Å", 0.49], [-0.5, 1.0, 1.1, "7 Si at 2.41–2.94 Å", 0.48], [-1.8, -0.2, 8.3, "4 Si at 2.44–2.46 Å", 0.29], [2.4, -0.4, 0.2, "4 Si at 2.41–2.45 Å", 0.07], [-1.0, 3.7, -5.0, "4 Si at 2.36–2.41 Å", 0.04], [-9.5, -8.8, 0.1, "4 Si at 2.41–2.42 Å", 0.01, "between the dislocations"]]}, "structures_in_r²SCAN": {"about": "Of the main states. Atoms are given in Å from the guest, with z along the line, and at the core y normal to {111}. The crystal's nearest neighbours are 2.36 Å apart. A Löwdin charge depends on its basis, and suits only a comparison of the two places.", "clean_core": {"period_ang": 7.7, "in_7.70_ang_of_line": {"rings_of_3_4_5_or_7_atoms": {"5": 3}, "atoms_without_their_four_usual_neighbours": {}}, "shortest_and_longest_bonds_ang": {"Si–Si": [2.31, 2.46]}, "least_and_greatest_bond_angle_deg": [90, 126]}, "at_the_core": {"ang_from_the_core's_middle": 0.8, "side": "the extra half-plane's (compressed)", "clean_site's_Voronoi_volume_percent_over_the_crystal's": 1.9, "clean_site's_neighbours": {"Si": 4}, "electron's_potential_energy_at_the_clean_site_over_the_far_atoms'_eV": 0.03, "nearest_atoms": "5 Si at 2.38–2.73 Å", "ang_off_its_site": 0.54, "host_atoms_that_moved_over_0.3_bonds": 0, "Lowdin_charge_e": 0.71, "moment_added_to_the_cell_muB": 3.0, "guest's_Hirshfeld_moment_muB": 3.05, "charge_correction_eV": 0.06, "atoms": ["Cr 0.00 0.00 0.00", "Si 1.51 -0.80 -1.65", "Si -2.25 -0.72 -0.53", "Si -0.33 2.21 -0.97", "Si -0.48 0.12 2.44", "Si 2.70 -0.04 0.41", "Si 1.61 -0.84 2.38", "Si -1.44 3.16 0.91", "Si -0.36 2.40 2.83", "Si -2.11 -3.10 -0.28", "Si 2.90 2.32 0.68", "Si -3.56 -0.09 1.29", "Si 1.82 3.14 -1.20", "Si 1.35 -3.17 -1.84", "Si 1.33 -3.18 2.03", "Si -2.41 -0.86 3.23", "Si -3.34 -0.04 -2.56"]}, "in_the_perfect_crystal": {"nearest_atoms": "4 Si at 2.41–2.42 Å", "ang_off_its_site": 0.0, "host_atoms_that_moved_over_0.3_bonds": 0, "Lowdin_charge_e": 0.72, "moment_added_to_the_cell_muB": 2.0, "guest's_Hirshfeld_moment_muB": 2.75, "relaxation_volume_from_the_cell's_pressure_ang3": 3.4, "atoms": ["Cr 0.00 0.00 0.00", "Si 1.14 -0.81 1.97", "Si 1.14 -0.81 -1.97", "Si 0.00 2.41 0.00", "Si -2.28 -0.81 0.00", "Si 0.00 0.00 3.86", "Si 0.00 0.00 -3.86", "Si -1.12 3.15 1.93", "Si -3.34 0.00 1.93", "Si -1.12 3.15 -1.93", "Si -3.34 0.00 -1.93", "Si 2.23 3.15 0.00", "Si 3.35 0.00 1.93", "Si -2.23 -3.16 0.00", "Si 3.35 0.00 -1.93", "Si 1.12 -3.16 1.93", "Si 1.12 -3.16 -1.93"]}}, "run_times": ["r²SCAN relaxation of the host alone in the dipole's cell, with a search for lower electronic states, in our DFT code (576 atoms): 293 s on 32 vCPUs (AMD EPYC).", "a search of a defect's sites and shapes, with the learned potential PET-OMat, 2 runs (576 atoms): 241 to 249 s each on 16 vCPUs (AMD EPYC).", "r²SCAN relaxation of the defect in the dipole's cell, with a search for lower electronic states, in our DFT code, 16 runs (576 atoms): 45 to 146 s each on one H100.", "relaxations with a learned potential, and not DFT, 8 runs (576 atoms): 4 to 8 s each on one shared H100.", "HSE06 single point of the defect in the dipole's cell, with a search for lower electronic states, in our DFT code, 3 runs (576 atoms): 68 to 140 s each on one H100.", "HSE06 single point of the host alone in the dipole's cell, with a search for lower electronic states, in our DFT code (576 atoms): 46 s on one H100.", "r²SCAN relaxation of carriers that the clean core traps, in the dipole's cell, with a search for lower electronic states, in our DFT code, 2 runs (576 atoms): 335 to 360 s each on 32 vCPUs (AMD EPYC).", "dielectric-dependent r²SCAN hybrid single point of the defect in the dipole's cell, with a search for lower electronic states, in our DFT code (576 atoms): 79 s on one H100.", "dielectric-dependent r²SCAN hybrid single point of the host alone in the dipole's cell, with a search for lower electronic states, in our DFT code (576 atoms): 57 s on one H200.", "r²SCAN relaxation of the host alone in the perfect supercell, with a search for lower electronic states, in our DFT code (576 atoms): 321 s on 32 vCPUs (AMD EPYC).", "r²SCAN relaxation of the defect in the perfect supercell, with a search for lower electronic states, in our DFT code, 10 runs (576 atoms): 45 to 142 s each on one H100.", "HSE06 single point of the defect in the perfect supercell, with a search for lower electronic states, in our DFT code, 2 runs (576 atoms): 64 to 73 s each on one H100.", "HSE06 single point of the host alone in the perfect supercell, with a search for lower electronic states, in our DFT code (576 atoms): 47 s on one H100.", "dielectric-dependent r²SCAN hybrid single point of the defect in the perfect supercell, with a search for lower electronic states, in our DFT code (576 atoms): 166 s on one H100.", "dielectric-dependent r²SCAN hybrid single point of the host alone in the perfect supercell, with a search for lower electronic states, in our DFT code (576 atoms): 56 s on one H200."]}